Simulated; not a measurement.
{"material": "amorphous Ge₉As₅Sb₅Se₈₁", "nominal_atomic_percent": {"As": 5.0, "Ge": 9.0, "Sb": 5.0, "Se": 81.0}, "how_its_cells_were_made": "A learned potential (a NEP) cooled 6 melts of about 100 atoms (starting temperature 1200 K) at 0.7 K/ps, under 0.3 GPa, and another, PET-MAD, annealed them. VASP, in r²SCAN+rVV10 without spin, then relaxed each glass's atoms and volume at 0 K. The melts were cooled under a load, which was chosen to bring six trial glasses near their measured densities. So fast a quench leaves more disorder than a real glass has, and the composition may really crystallise or unmix.", "cell": "Number 3 of 6. One cell's values scatter about the glass's.", "atoms_in_the_cell": {"As": 5, "Ge": 9, "Sb": 5, "Se": 81}, "structure": {"method": "A learned potential's quench, last relaxed in r²SCAN+rVV10 by our DFT code.", "cubic_cell_side_angstrom": 14.509, "positions_angstrom": {"As": [[0.63, 3.89, 0.07], [1.95, 10.08, 4.01], [5.6, 0.67, 11.72], [4.93, 9.33, 2.28], [4.83, 13.81, 2.45]], "Ge": [[14.16, 10.43, 10.49], [0.64, 8.41, 12.66], [10.21, 12.98, 1.08], [5.2, 0.73, 5.55], [13.11, 13.98, 1.75], [2.06, 5.23, 3.07], [11.55, 10.82, 8.15], [2.28, 6.14, 10.27], [8.55, 6.95, 13.99]], "Sb": [[1.61, 1.28, 3.6], [7.15, 0.39, 8.23], [5.25, 4.47, 1.93], [3.03, 9.53, 9.68], [10.34, 6.47, 4.78]], "Se": [[6.04, 2.4, 6.97], [7.63, 6.44, 6.55], [2.44, 13.88, 12.06], [8.31, 8.86, 3.61], [6.98, 2.48, 10.83], [14.31, 13.76, 3.75], [4.91, 9.89, 13.25], [5.02, 10.22, 8.1], [12.43, 9.31, 4.05], [4.29, 4.92, 9.97], [0.8, 10.8, 12.56], [12.08, 11.6, 10.34], [13.73, 8.1, 10.79], [9.49, 3.29, 13.81], [9.51, 1.96, 5.04], [6.21, 10.6, 0.62], [9.78, 14.24, 5.56], [5.12, 11.68, 11.76], [13.77, 9.17, 5.99], [8.39, 12.44, 2.6], [12.25, 8.59, 7.7], [9.5, 10.87, 3.96], [5.6, 10.77, 4.19], [12.17, 7.22, 3.04], [8.81, 4.36, 8.9], [2.26, 7.44, 8.32], [6.98, 8.51, 5.62], [14.2, 7.57, 0.18], [11.56, 2.73, 4.11], [8.46, 7.0, 11.58], [2.67, 7.23, 12.38], [2.79, 10.29, 1.77], [12.22, 11.77, 1.37], [7.28, 10.61, 11.12], [9.5, 12.59, 13.3], [4.4, 4.37, 12.27], [6.71, 4.95, 4.05], [13.3, 2.39, 14.07], [1.13, 6.75, 4.63], [9.2, 6.63, 8.41], [0.38, 4.71, 10.35], [10.88, 3.26, 8.7], [11.1, 0.53, 11.19], [14.26, 1.38, 7.5], [3.63, 3.73, 4.0], [1.36, 3.1, 7.12], [9.95, 8.83, 11.13], [2.85, 0.36, 5.72], [3.39, 1.6, 12.21], [5.08, 14.13, 9.59], [12.52, 12.25, 6.5], [0.04, 4.8, 8.04], [3.53, 11.56, 5.04], [1.07, 10.93, 8.65], [11.88, 4.46, 5.63], [11.28, 8.72, 13.07], [2.9, 0.38, 1.53], [6.09, 13.89, 0.38], [11.5, 2.8, 10.95], [6.06, 1.13, 3.4], [6.38, 6.55, 0.16], [11.02, 0.65, 1.56], [3.28, 6.2, 1.34], [9.56, 9.02, 0.17], [2.99, 8.13, 4.96], [6.23, 13.28, 6.42], [14.42, 0.35, 14.41], [11.35, 14.09, 7.38], [10.28, 5.35, 0.03], [9.16, 10.93, 7.85], [8.87, 5.15, 3.05], [0.01, 4.2, 2.35], [6.72, 4.22, 12.53], [13.67, 5.58, 13.56], [8.96, 0.14, 12.32], [6.12, 1.72, 0.06], [0.42, 14.22, 10.94], [8.14, 2.39, 1.11], [6.44, 9.01, 9.5], [0.74, 14.1, 8.58], [8.53, 12.22, 9.66]]}}, "density": {"method": "The volume that VASP's r²SCAN+rVV10 gave after the learned potential's quench.", "known_error": "It was about 4% under the measured density in 32 chalcogenide glasses and films.", "g_per_cm3": 4.37}, "thermal_conductivity": {"method": "Calculated by the harmonic theory of Allen and Feldman, in r²SCAN+rVV10 without spin, by our plane-wave PAW DFT code. That relaxed the cell's atoms again at its volume, to 0.003 eV/Å, and found its force constants by perturbation theory, at 300 eV and Γ. They were interpolated to 4×4×4 wavevectors, with the long-ranged forces of the Born charges. A mode's diffusivity sums its couplings to the others by the heat flux, and we gave that sum's delta function a Gaussian's standard deviation of 0.35 meV, which is four spacings of the lower half of the modes. The modes have Bose–Einstein statistics, and the structure is frozen at every temperature. Anharmonicity, the long free paths of sound waves, any electrons' heat and a film's interfaces are left out.", "known_error": "It usually reads low, and it failed its check on changes. For about 35 chalcogenide glasses and films at room temperature, it gave a median of about 0.75 of the measured value, and 0.6 to 1.15 for eight in ten. Most bulk selenides read about 0.7, as did Ge₂Sb₂Te₅, the best-measured film, while one laboratory's films and two Te-rich glasses mostly read high. It followed the changes among bulk Ge–Ga–Se glasses, but among like tellurides it did worse than assuming none. Other temperatures are unchecked, and many such glasses soften or crystallise below 600 K.", "at_300_k_w_per_m_k": 0.137, "along_x_y_and_z_at_300_k_w_per_m_k": [0.125, 0.15, 0.137], "by_temperature_w_per_m_k": {"100 K": 0.127, "150 K": 0.133, "200 K": 0.135, "250 K": 0.137, "300 K": 0.137, "400 K": 0.138, "500 K": 0.138, "600 K": 0.139}}, "dielectric_response": {"method": "Perturbation theory in r²SCAN+rVV10 by our DFT code, on one shifted k-point, with the ions' part from the harmonic modes at Γ. One soft mode can dominate that part in a cell.", "known_error": "These weren't checked against measurements, and defect levels in a quenched cell's gap can inflate them. In 99 chalcogenide cells the electronic constant was a median 6% above that of a method in VASP, and the static one 9%. In this cell, the program warned that the k-points may be too few for this response.", "electronic_dielectric_constant": 7.7, "static_dielectric_constant": 15.2, "mean_born_charges_e": {"As": 1.6, "Ge": 2.49, "Sb": 2.76, "Se": -0.55}}, "run_times": ["r²SCAN+rVV10 relaxation, perturbation theory with a field and Allen–Feldman sums in our DFT code (100 atoms): 1,420 s on 16 vCPUs (AMD EPYC)."]}